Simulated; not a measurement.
{"formula": "Ga5P3Se3", "space_group": "Pmm2", "property": "point defect", "of": {"defect": "P on Se's site", "site": ["Se", "2h", 0.5, 0.3412, 0.7306]}, "method": {"name": "DD-RSH-CAM supercell at one k-point, with the atoms held where r²SCAN left them after a search in PBEsol, and corrected for its size", "program": "VASP 6.6.1, with our DFT code for the band gap and the permittivities, and pydefect 0.10.1 for the correction"}, "notes": ["Charges from +1 to −1 were calculated, in a supercell of 55 atoms whose images lie 9.5 Å apart. There, at one mean-value k-point, away from Γ, VASP relaxed eleven defect structures with PBEsol, and then, with r²SCAN, the best at each charge that the defect held. A relaxation stops, often at its first step in the second functional, once it is predicted to gain under 4 meV more in the first or 8 meV in the second, and that gain is counted. One that runs out of steps may have up to 50 meV left. The size correction (after Kumagai and Oba) uses a static permittivity of 10.4 to 11.9 by axis. Of two sites it is on the one that is lowest at a charge of −1, by 0.93 eV in PBEsol. Its other charges were started only there, and on another site its levels may differ.", "Only the nearest neighbours are listed, so longer bonds may be left out."], "structure": {"cell": {"a": 3.86, "b": 11.578, "c": 5.509}, "sites": [["Ga", "1a", 0, 0, 0], ["Ga", "2g", 0, 0.3365, 0.0084], ["Ga", "2h", 0.5, 0.1632, 0.4969], ["P", "1c", 0.5, 0, 0.7516], ["P", "2g", 0, 0.1667, 0.2493], ["Se", "1b", 0, 0.5, 0.2591], ["Se", "2h", 0.5, 0.3412, 0.7306]], "relaxed_in": "r²SCAN", "starting_structure": "a calculated one, made by putting other elements into a structure from the Materials Project or the Crystallography Open Database and relaxing it with the learned potential PET-OMat"}, "values": {"host_band_gap_eV": 1.8, "stable_charges": [0, -1], "further_charges_may_be_stable": true, "transition_levels": [{"charges": "0/-1", "above_valence_band_eV": 0.39, "below_conduction_band_eV": 1.42}]}, "ground_state": {"method": "r²SCAN", "program": "our DFT code", "energy_above_hull_meV_per_atom": 6, "magnetic_order": "none"}, "notes_on_the_results": {"notes": ["VASP then ran DD-RSH-CAM on three of the defect's structures and on the perfect cell, with the atoms held. Those are the states that were stable in r²SCAN or might become so, and the hybrid hasn't tested any other charge. The valence-band top is the perfect cell's highest level, moved by r²SCAN's step from its k-point to the true top, and the gap of 1.8 eV is DD-RSH-CAM's by our DFT code. DD-RSH-CAM's share of exact exchange falls from 100% at short range to 12% at long range, which is the inverse of the crystal's electronic permittivity, and is half way between at 0.4 Å.", "As the Fermi level rises through the gap, the defect's charge goes from 0 to −1. (0/−1) lies 0.39 eV above the valence-band top and 1.42 eV below the conduction-band bottom. No positive state was found to be stable in the gap (but no starting structure put a second hole into the first one's distortion).", "Counting from the valence-band top, the study from r²SCAN's energies, in HSE06's gap of 1.6 eV, has (0/−1) at 0.38 eV. That puts (0/−1) 1.22 eV below HSE06's conduction-band bottom. That study's energy at a charge of 0 isn't plain r²SCAN's, whose self-interaction tends to spread a carrier. The trapped hole's energy is taken from its orbital, as calculated in the same structure without that carrier.", "At a charge of −1, it has 3 Ga at 2.32 Å, where Se had 3 Ga at 2.43 to 2.46 Å. At a charge of 0, with one unpaired electron and 65% of the atoms' spin on two Se, it has 3 Ga at 2.32 Å, where Se had 3 Ga at 2.43 to 2.46 Å.", "With self-interaction taken out, the study in r²SCAN traps a hole 0.38 eV from the valence-band top, at a charge of 0. Methods can differ by half an eV or more on such a carrier, even on one structure.", "The remaining notes are on the crystal's structure and ground state.", "At its size, the gap in r²SCAN is typically 20 to 40% too narrow, by our tests, and can be under half the real one."], "on_the_method": {"known_error": "This sort of defect wasn't checked systematically, but donors' levels deeper than 0.1 eV were 0.4 eV from measured ones on average, and anion vacancies' 0.2 eV."}}, "run_times": {"this_property": ["Our DFT code, r²SCAN DFPT permittivity and Born charges with their ground state (11 atoms, 100 k-points, 384-point k-mesh for the density and further k-points of its own for the field's response): 65 s on 16 vCPUs (AMD EPYC).", "Our DFT code, RPA@r²SCAN dielectric matrix at one q-point with its ground state (11 atoms, 4 k-points, 1,027 empty bands, 150 eV screening cutoff): 67 s on 16 vCPUs (Intel Xeon).", "Our DFT code, DD-RSH-CAM single point (11 atoms, 64 k-points): 59 s on 16 vCPUs (AMD EPYC).", "Our DFT code, DD-RSH-CAM's screened stand-in single point with band energies (11 atoms, 64 k-points, bands at 4 k-points): 2.5 min on 16 vCPUs (AMD EPYC).", "Our DFT code, r²SCAN single point (11 atoms, 32 k-points): 10 s on 4 vCPUs (AMD EPYC).", "Our DFT code, HSE06 single point with band energies (11 atoms, 64 k-points, bands at 4 k-points): 1.8 min on 16 vCPUs (AMD EPYC).", "Our DFT code, r²SCAN single point with band energies (11 atoms, 72 k-points, bands at 4 k-points): 13 s on 4 vCPUs (AMD EPYC).", "Our DFT code, r²SCAN DFPT Γ-point phonons, permittivity and Born charges with their ground state (11 atoms, 100 k-points, 384-point k-mesh for the density and further k-points of its own for the field's response): 87 s on 16 vCPUs (AMD EPYC).", "pydefect, finite-size charge corrections, 18 runs: 2 to 4 s each on 4 vCPUs (AMD EPYC), summing to 42 s.", "Its runs, timed or not, include those on the perfect crystal, and the semilocal search for the defect's structures."]}}